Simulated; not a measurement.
{"step": "CCHCHC* → CHCHC* + C*", "face": "tetragonal MoSi₂(110)", "about": "Part of a network of reactions for the thermal atomic layer deposition of MoSi2 on itself. The slab was cut from the crystal at rev-vdW-DF2's lattice (a = 3.215, c = 7.867 Å), and is 6.8 Å thick, with its lowest 50% of atoms held and Mo and Si outermost. In rev-vdW-DF2 its surface energy is 8% above that of the lowest face that was tried, (112), at chemical potentials midway between those of the film's equilibria with its two neighbouring solids. In rev-vdW-DF2's tests of this slab with Cl, CO and an adatom, a finer k-mesh than the energies' moved an energy of adsorption by up to 0.005 eV (0.2%), a wider cell (where the site was the same) by 0.007 eV (0.3%), and more held layers by 0.04 eV (2.1%), where the percentages are of those energies' mean size. The film is taken to be this form of the crystal, though it may grow in another, or be amorphous.", "method": "Plane-wave PAW DFT in our DFT code. rev-vdW-DF2 made the structures and vibrations, from starts that learned potentials proposed, and r²SCAN+rVV10, optB88-vdW and RPBE are single points on those structures. optB88-vdW is close kin to rev-vdW-DF2, so their agreement shows little, and RPBE has no dispersion, so it binds large fragments too weakly. A star marks what is adsorbed. Each fragment is alone in its cell on a clean face, where a film that grows is crowded and rough. Energies are electronic, with no zero-point energy unless they say so. The slab is Mo28Si56, with its lowest 42 atoms held, in a cell of 1.25 nm² by 22.5 Å, with a dipole correction. Its k-mesh is 2×2 shifted for structures and 3×3 for energies, which are extrapolated from a Gaussian smearing of 0.2 eV. Each energy had a search for lower electronic states. rev-vdW-DF2's also tested for a magnet, and the other methods have spin only where it found one. Wavenumbers are with the slab held still, so by the reduced mass the stretch of a bond to one of its atoms is too low, by up to about half where that atom is much the lighter. Reactants and products are each at their lowest found, and apart, from runs that aren't among those timed here. Atoms count as bonded within 1.22 times the sum of their covalent radii plus 0.1 Å, and hollows of different stacking aren't told apart.", "search": "The learned potential PET-MAD began 18 scans and 40 guesses with the bonds half made, and refined the lowest, which it also tried at 24 other places. Another learned potential climbed from 32 copies of the lowest tops. DFT tried 3 of the lowest paths, and a lower one may exist. Moves between sites and conformers are taken to be faster than the step. One calculator jumped between all these structures, which is the likely cause of any warning on its trajectory's energy.", "known_errors": ["Against 15 barriers of small molecules on Ru, Rh, Ir and NiAl, derived from measurements (three are those of functionals that match molecular beams, one of them RPBE), the mean absolute error was 0.41 eV (46% of the mean size) in rev-vdW-DF2, 0.50 (55%) in r²SCAN+rVV10, 0.35 (39%) in optB88-vdW and 0.16 (18%) in RPBE. On average rev-vdW-DF2 put the 7 from the gas 0.56 eV (77%) too low, the 5 splittings on the surface 0.29 eV (31%) too low and the 3 recombinations 0.28 eV (22%) too high. In rev-vdW-DF2, 29 differences between them of over 0.2 eV (0.87 on average) were 58% off, and 86% had the right sign. So rev-vdW-DF2 missed our pass mark (0.2 eV and 25%, with differences under 50% off and 85% right in sign). RPBE met it. Trends between faces are barely tested. No measured case had a halogen, a precursor or a large ligand, or was on Mo or a silicide.", "A random 162 steps were searched again on PET-MAD alone, about three times as hard and from another seed. In rev-vdW-DF2 its top was over 0.1 eV lower (about 14% of a typical barrier) in 24, and that much higher in 11. Only 10 of the lower ones were converged saddles that lead to the products, and those were at most 0.5 eV lower.", "As a test of the program alone, VASP made r²SCAN+rVV10 single points on the same structures for 1099 steps of smaller fragments without spin. Its barriers differed from our DFT code's by a mean 0.004 eV (0.6% of their mean size), and by at most 0.03."], "outcome": "The top is a saddle that was converged on DFT's forces, with a negative curvature along its mode. DFT relaxations from its two sides gave the structures before and after it. Those could stop at 0.05 eV/Å, so either may be a shelf and no true minimum.", "top_above_the_reactants_eV": {"rev-vdW-DF2": 2.0, "r²SCAN+rVV10": 2.22, "optB88-vdW": 1.86, "RPBE": 1.91, "range": "0.36 eV, 18% of their mean size (0.36 eV without RPBE)"}, "reaction_energy_eV": {"rev-vdW-DF2": 0.03, "r²SCAN+rVV10": -0.02, "optB88-vdW": -0.02, "RPBE": -0.03, "range": "0.06 eV, of values near zero (0.05 eV without RPBE)", "signs": "too near zero to tell"}, "rates": {"about": "By transition-state theory, at kT/h over the highest in free energy of the top and the two sides, with no tunnelling, diffusion or count of equivalent paths. Where two fragments meet, a constant is per site, and is to be multiplied by both coverages. The adsorbate's atoms vibrate harmonically on a rigid slab, with imaginary modes and those under 50 cm⁻¹ raised to that, which understates the entropy of what is loosely bound.", "°C": [200, 300, 400], "forward": {"rev-vdW-DF2_zero_point_change_to_the_top_eV": -0.1, "rev-vdW-DF2_prefactor_over_the_top_at_300_°C_per_s": "1.4e+13", "log10_rate_constant_per_s": {"rev-vdW-DF2": [-7.1, -3.5, -1.0], "r²SCAN+rVV10": [-9.5, -5.5, -2.7], "optB88-vdW": [-5.7, -2.3, 0.0], "RPBE": [-6.2, -2.7, -0.3], "range": [3.8, 3.2, 2.7], "range_without_RPBE": [3.8, 3.2, 2.7]}}, "backward": {"rev-vdW-DF2_zero_point_change_to_the_top_eV": -0.03, "rev-vdW-DF2_prefactor_over_the_top_at_300_°C_per_s": "8.8e+12", "log10_rate_constant_per_s": {"rev-vdW-DF2": [-7.8, -4.1, -1.5], "r²SCAN+rVV10": [-10.6, -6.5, -3.6], "optB88-vdW": [-6.8, -3.3, -0.9], "RPBE": [-7.4, -3.8, -1.3], "range": [3.8, 3.2, 2.7], "range_without_RPBE": [3.8, 3.2, 2.7]}}}, "in_rev-vdW-DF2": {"apart": {"CCHCHC*": "C to 2 Mo and 2 Si (×2); C to 1 Mo (×2)", "C*": "C to 2 Mo and 2 Si", "CHCHC*": "C to 2 Mo and 2 Si; C to 1 Mo; C to 1 Mo and 1 Si"}, "along_the_path": {"before": {"eV_against_the_top_on_the_structures_mesh": -0.35, "parting_C1–C2_Å": 1.55, "bonded": "C to 2 Mo and 2 Si; C to 1 Si; C to 1 Mo; C to 1 Mo and 2 Si"}, "top": {"eV_against_the_top_on_the_structures_mesh": 0.0, "parting_C1–C2_Å": 1.96, "bonded": "C to 2 Mo and 2 Si; C to 1 Si; C to 1 Mo; C to 1 Mo and 2 Si"}, "after": {"eV_against_the_top_on_the_structures_mesh": -0.95, "parting_C1–C2_Å": 2.68, "bonded": "C to 2 Mo and 2 Si; C to 1 Mo and 1 Si; C to 1 Mo; C to 1 Mo and 2 Si"}}, "at_the_top": {"bonds_to_the_slab_Å": {"C1–Si(s)": [1.8, 1.82], "C1–Mo(s)": [2.26, 2.29], "C2–Si(s)": [1.9], "C4–Mo(s)": [2.32], "C6–Si(s)": [1.89, 1.9], "C6–Mo(s)": [2.24]}, "own_bonds_Å": {"C2–H3": 1.09, "C2–C4": 1.46, "C4–H5": 1.1, "C4–C6": 1.43}, "bader_charge_e": -4.04, "bader_charges_e": {"C1": -1.9, "C2": -0.58, "H3": 0.06, "C4": -0.13, "H5": 0.04, "C6": -1.52}, "work_function_eV": {"clean": 4.45, "with_it": 4.32}, "d_band_centre_of_the_bonded_atoms_when_clean_eV": -0.11, "largest_move_of_a_slab_atom_Å": 1.16, "wavenumbers_cm-1": "325i 214 284 329 399 447 516 541 708 782 846 888 997 1152 1176 1323 3004 3058", "structure_Å": "C1 0.00 0.00 0.67; C2 -0.25 1.16 2.22; H3 -0.29 0.45 3.05; C4 -1.37 2.09 2.10; H5 -2.22 1.97 2.78; C6 -1.34 3.18 1.17; Si(s) -1.02 -1.29 -0.07; Si(s) 1.23 1.29 1.04; Mo(s) -1.69 1.35 -0.07; Mo(s) 1.58 -1.45 -0.07; Si(s) 0.06 3.50 -0.05; Si(s) -2.66 3.99 0.07"}}, "notes_on_the_results": {"doubts": ["The top moves an atom of the slab by 1.16 Å, so it doesn't simply lie on the face as that was cut."]}, "run_times": ["a search for a fragment's poses with the learned potential PET-MAD (90 atoms): 386 s on 16 vCPUs (AMD EPYC).", "a search for a step's saddles with the learned potential PET-MAD (90 atoms): 369 s on 16 vCPUs (AMD EPYC).", "rev-vdW-DF2 search for a saddle and its ends in our DFT code, with the learned potential PET-MAD choosing the steps, 2 runs (90 atoms): 269 to 617 s each on 16 vCPUs (AMD EPYC).", "rev-vdW-DF2 relaxation of a slab in our DFT code (84 atoms): 23 s on 16 vCPUs (AMD EPYC).", "rev-vdW-DF2 single point on a slab in our DFT code, with a search for lower electronic states, 3 runs (84 to 90 atoms): 35 to 428 s each on 16 vCPUs (AMD EPYC, Intel Xeon).", "r²SCAN+rVV10 single point on a slab in our DFT code, with a search for lower electronic states, 2 runs (84 to 90 atoms): 164 to 251 s each on 16 vCPUs (AMD EPYC, Intel Xeon).", "optB88-vdW single point on a slab in our DFT code, with a search for lower electronic states, 2 runs (84 to 90 atoms): 34 to 63 s each on 16 vCPUs (AMD EPYC, Intel Xeon).", "RPBE single point on a slab in our DFT code, with a search for lower electronic states, 2 runs (84 to 90 atoms): 31 to 101 s each on 16 vCPUs (AMD EPYC, Intel Xeon).", "searches for saddles and their ends with a learned potential, and not DFT (90 atoms): 19 s on one shared H100.", "rev-vdW-DF2 force constants of an adsorbate by finite differences in our DFT code (90 atoms): 454 s on 16 vCPUs (AMD EPYC)."]}